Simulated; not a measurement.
{"formula": "La2YFeBi", "space_group": "P4/mmm", "property": "electric field gradients and quadrupole couplings", "method": {"name": "r²SCAN+rVV10", "program": "dft", "known_error": "In our tests on 74 crystals, 83 quadrupole couplings of various elements lay typically 10% from the measured ones, and within 25% four times in five, though small ones can be far off."}, "notes": ["The gradients are for atoms at rest. Vzz is the tensor's principal value of largest size. A coupling is the size of eQVzz/h, for the isotope's tabulated quadrupole moment Q (Stone, IAEA, INDC(NDS)-0833, 2021, and for Bi arXiv:2503.19488). The gradients are calculated with harder PAW data than usual, which can change the gradients at elements other than Bi by about a tenth.", "Spin–orbit coupling is left out, which can move the gradients at and beside Bi. In our tests it moved some heavy elements' by next to nothing, and Bi's in Bi₂Se₃ by over half.", "The remaining notes are on the crystal's structure and ground state.", "r²SCAN puts the magnetic metals Cr, Fe and Co too low in energy beside many of their compounds, so one that has been made can seem unstable, most of all where that element is among its competing phases."], "caution": "Some of these results are doubtful; see the notes after them.", "structure": {"cell": {"a": 5.001, "c": 5.532}, "sites": [["La", "2e", 0, 0.5, 0.5], ["Y", "1a", 0, 0, 0], ["Fe", "1b", 0, 0, 0.5], ["Bi", "1c", 0.5, 0.5, 0]], "relaxed_in": "r²SCAN+rVV10", "starting_structure": "a calculated one from the Alexandria database"}, "values": {"sites": {"La": {"Vzz_1e21_V_per_m2": 30.3, "asymmetry": 0.56, "isotope": "139La", "quadrupole_coupling_size_MHz": 151, "highest_NQR_line_MHz": 31.2}, "Y": {"Vzz_1e21_V_per_m2": -16.5, "asymmetry": 0.0}, "Fe": {"Vzz_1e21_V_per_m2": -9.81, "asymmetry": 0.0}, "Bi": {"Vzz_1e21_V_per_m2": 1.17, "asymmetry": 0.0, "Vzz_axis": "along c", "isotope": "209Bi", "quadrupole_coupling_size_MHz": 11.9, "highest_NQR_line_MHz": 1.98}}}, "ground_state": {"method": "r²SCAN+rVV10", "program": "dft", "energy_above_hull_meV_per_atom": 189, "magnetic_order": "none"}, "notes_on_the_results": {"notes": ["At Bi, a coarser mesh of k-points changes the gradient by 11%.", "By Löwdin's projections, Bi's p orbital along the axis of Vzz holds 1.25 electrons, and the two across it 1.30 each on average. These counts move charge from anions to cations, so they compare only between sites with like neighbours, and to about 0.03 electron. In our tests an imbalance of under 0.2 electron followed the gradient poorly.", "At La, Y and Fe, a coarser mesh of k-points may change the gradient by up to a quarter, or by 0.04 × 10²¹ V/m² where it is small."]}, "run_times": {"this_property": ["r²SCAN+rVV10 single point with electric field gradients (5 atoms, 2,816 k-points, 800 eV cutoff): 25 s on 16 vCPUs (AMD EPYC).", "r²SCAN+rVV10 single point with electric field gradients (5 atoms, 1,296 k-points, 800 eV cutoff): 87 s on 4 vCPUs (Intel Xeon).", "r²SCAN+rVV10 single point (5 atoms, 588 k-points): 25 s on 4 vCPUs (Intel Xeon).", "Together these used 14 vCPU-minutes."]}}